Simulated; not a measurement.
{"property": "binding energies and charge levels of a defect pair", "host": "bulk 2H-MoS₂", "formula": "MoS2", "space_group": "P6_3/mmc", "defect": "Cl on a site of S next to N on a site of S", "symbol": "Cl_S–N_S", "method": "The defects' values and the gaps are calculated by DFT, and not measured. The main ones are the hybrid HSE06's, with r²SCAN's beside them where those were obtained. The program is the DFT code, a plane-wave PAW code, at 420 eV, with one mean-value k-point in each supercell. In every functional the cell is held at the measured lattice, and the host's sites and the distances between them are r²SCAN's. At each charge r²SCAN relaxed many starts in the small cell (sites, bonds made or broken, spins and random moves), and the best of those in the main cell. HSE06 then relaxed the best few at the charges that might be stable, with further starts where a carrier might settle on one atom. Charged cells have Kumagai and Oba's correction (Phys. Rev. B 89, 195205), by our own code, with the static permittivity. Band edges are the perfect crystal's in the same functional, a hybrid's from a coarse mesh plus r²SCAN's change to a fine one, and they aren't shifted to the measured gap. As a check of the size, r²SCAN's lowest structures were relaxed again in the large cell. There is no spin–orbit coupling, dispersion term or vibrational energy. Each run's spin is collinear and fixed. Open shells with no net spin were tried only on dangling bonds in a covalent crystal, or where some moments had turned over by themselves. Holes on separate anions were mostly tried only with parallel spins, so their net spin is undecided.", "known_error": "Against 60 measured levels of pairs, most of them in Si and none a deep one in an oxide, this method's HSE06 missed by 0.09 eV on average and by at most 0.42, so close levels or spins may be in the wrong order, and 14 of the 60 came out metastable or at or beyond a band's edge. Against 18 measured binding energies HSE06 missed by 0.21 eV on average and by at most 0.74, nearly always binding too strongly. Other functionals' values weren't checked against measurements. Levels in wide-gap oxides and nitrides are probably less sure, since they move with the share of exact exchange. The large cell moved about 95% of r²SCAN's levels and bindings by 0.09 eV or less, though it tends to move a layered host's further. Searching 61 defects again, with three times the random moves, found a lower state in HSE06 for 5 of them, by 0.2 to 0.5 eV, and at 7 of 183 stable charges.", "definitions": "The two parts are nearest neighbours of their kinds of site, and an interstitial lies beside its partner or on an atom beside it. A binding energy is the separate parts' energy less the pair's, so it's positive where they attract. At a fixed charge the parts share it in the cheapest way that their counted states allow, which may leave a hole (h⁺) or an electron (e⁻) to the crystal. At a given Fermi level each has its own stable charge, and electrons come and go at that level. A neutral defect is the lowest of its neutral state and its charged ones with their carriers given to the crystal, at the band's edge or self-trapped. Each charge has the lowest sites, shape and spin that were found for it, so a level may join states on unlike sites. Levels are thermodynamic. Stable charges, structures and unlabelled values are HSE06's. A level at or just beyond an edge is of a localised state, and may lie inside the real gap, above all where HSE06's is too narrow. Another functional's values are for the same charges, from its own valence band, and may lie outside its own gap. They're left out where no such state was obtained in it, or its lowest isn't counted. A state isn't counted if a carrier has over 30% of its weight spread on the far half of the atoms, so shallow, hydrogen-like levels are missing, and such a donor or acceptor shows as charged across the gap. Nor is one in which the host breaks down at an extreme charge, by joining its anions with more holes than the parts bring or by further atoms leaving their sites, though most that have a milder charge's shape do count, as do most pairs with v_O at +2. Such states weren't searched in full. A state's energy is its cell's less the perfect cell's, with its electrons exchanged at the valence band's top and no reservoir for its atoms. Its nearest atoms are in Å from its middle. An atom's moment is the spin in its share of the cell, which can be a neighbour's dangling bond's. A small v is a vacancy.", "notes_with_values_in_HSE06_unless_they_name_another_method": [], "band_gap_eV": {"HSE06": 1.44, "r2SCAN": 1.0}, "binding_energies": {"at_fixed_charge": [{"reaction": "Cl_S(+1) + N_S(-1) → Cl_S–N_S(0)", "binding_eV": {"HSE06": 0.71, "r2SCAN": 0.7, "r2SCAN_in_the_large_cell": 0.66}}, {"reaction": "Cl_S(0) + N_S(-1) → Cl_S–N_S(-1)", "binding_eV": {"HSE06": 0.28, "r2SCAN": 0.32, "r2SCAN_in_the_large_cell": 0.3}}], "by_fermi_level_in_HSE06": [{"fermi_level": "the valence band's top", "reaction": "Cl_S(+1) + N_S(0) + e⁻ → Cl_S–N_S(0)", "binding_eV": {"HSE06": 0.43}}, {"fermi_level": "mid-gap", "reaction": "Cl_S(+1) + N_S(-1) → Cl_S–N_S(0)", "binding_eV": {"HSE06": 0.71}}, {"fermi_level": "the conduction band's bottom", "reaction": "Cl_S(0) + N_S(-1) → Cl_S–N_S(-1)", "binding_eV": {"HSE06": 0.28}}], "between_neutral_defects_in_HSE06": {"binding_eV": {"HSE06": 1.32}, "with_their_carriers_in_the_crystal": []}, "further_apart_in_r2SCAN": {"charge": 0, "about": "Some pairings beyond nearest neighbours, on the nearest pair's kinds of site, each relaxed once at its spin, with no search. A negative energy means that it's bound more strongly.", "pairings": [{"sites_apart_Å": 4.44, "energy_above_the_nearest_pair_eV": {"r2SCAN": 0.26}}, {"sites_apart_Å": 4.77, "energy_above_the_nearest_pair_eV": {"r2SCAN": 0.51}}, {"sites_apart_Å": 4.77, "energy_above_the_nearest_pair_eV": {"r2SCAN": 0.52}}]}}, "stable_charges_in_HSE06": [0, -1], "charge_transition_levels": [{"transition": "(0/-1)", "above_valence_band_eV": {"HSE06": 1.32, "r2SCAN": 1.07, "r2SCAN_in_the_large_cell": 1.07}, "below_conduction_band_in_HSE06_eV": 0.12}], "parts_alone": {"Cl_S": {"stable_charges_in_HSE06": [1, 0], "charge_transition_levels": [{"transition": "(+1/0)", "above_valence_band_eV": {"HSE06": 0.89, "r2SCAN": 0.69, "r2SCAN_in_the_large_cell": 0.71}, "below_conduction_band_in_HSE06_eV": 0.55}]}, "N_S": {"stable_charges_in_HSE06": [0, -1], "charge_transition_levels": [{"transition": "(0/-1)", "above_valence_band_eV": {"HSE06": 0.28, "r2SCAN": 0.12, "r2SCAN_in_the_large_cell": 0.11}, "below_conduction_band_in_HSE06_eV": 1.16}]}}, "states": [{"method": "HSE06", "charge": 1, "stable_for_fermi_levels_eV": null, "net_spin_μB": 1, "structure": "One Cl lies on a 3-fold site of S, with 3 Mo at 2.45 to 2.49 Å and 3 S at 3.10 to 3.14 Å. One N lies 0.57 Å from a 3-fold site of S, with 3 Mo at 1.97 to 2.01 Å. Those two atoms are 3.18 Å apart. Its largest moments, in μB, are 0.12 on N.", "energy_eV": {"HSE06": 343.532}, "of_which_Kumagai_Oba_correction_eV": 0.041}, {"method": "HSE06", "charge": 0, "stable_for_fermi_levels_eV": [0.0, 1.32], "net_spin_μB": 0, "structure": "One N lies 0.66 Å from a 3-fold site of S, with 3 Mo at 1.98 to 1.99 Å. One Cl lies on a 3-fold site of S, with 3 Mo at 2.49 to 2.50 Å, 1 N at 2.71 Å and 6 S at 3.18 to 3.19 Å. Those two atoms are 2.71 Å apart.", "energy_eV": {"HSE06": 343.298}, "of_which_Kumagai_Oba_correction_eV": 0, "nearest_atoms": ["N 0.00 0.00 -1.36", "Cl 0.00 0.00 1.36", "Mo -1.52 0.87 -0.42", "Mo 0.00 -1.75 -0.42", "Mo 1.52 0.87 -0.42", "S 1.57 2.67 -1.99", "S -1.57 2.67 -1.99", "S 1.53 -2.70 -1.99", "S -1.53 -2.70 -1.99", "S -3.10 0.03 -1.99", "S 3.10 0.03 -1.99", "S 1.59 2.74 1.07", "S 1.58 -2.75 1.07", "S -1.60 2.74 1.07", "S -1.58 -2.75 1.07", "S 3.17 0.01 1.07", "S -3.17 0.01 1.07"], "next_state_found": {"method": "HSE06", "higher_by_eV": {"HSE06": 0.12}, "net_spin_μB": 0, "structure": "One Cl lies on a 3-fold site of S, with 3 Mo at 2.45 to 2.49 Å and 3 S at 3.11 to 3.14 Å. One N lies 0.56 Å from a 3-fold site of S, with 3 Mo at 1.96 to 2.02 Å. Those two atoms are 3.17 Å apart."}}, {"method": "HSE06", "charge": -1, "stable_for_fermi_levels_eV": [1.32, 1.44], "net_spin_μB": 1, "structure": "One N lies 0.67 Å from a 3-fold site of S, with 3 Mo at 1.94 to 2.00 Å. One Cl lies 0.40 Å from a 3-fold site of S, with 3 Mo at 2.51 to 2.80 Å, 1 N at 2.81 Å and 4 S at 3.08 to 3.20 Å. Those two atoms are 2.81 Å apart. Its largest moments, in μB, are 0.66 on Mo, 0.16 on Mo and 0.16 on Mo.", "energy_eV": {"HSE06": 344.619}, "of_which_Kumagai_Oba_correction_eV": 0.186, "nearest_atoms": ["N 0.07 0.04 -1.40", "Cl -0.07 -0.04 1.40", "Mo 1.61 0.93 -0.62", "Mo -1.47 0.90 -0.46", "Mo 0.05 -1.72 -0.46", "S -1.53 -2.73 1.02", "S -3.13 0.04 1.02", "S 1.58 -2.67 -2.04", "S -1.52 2.70 -2.04", "S -3.04 0.05 -2.04", "S -1.47 -2.66 -2.04", "S 1.63 -2.72 1.02", "S -1.54 2.77 1.02", "S 1.63 2.78 -2.11", "S 3.22 0.02 -2.11", "S -1.53 0.95 4.13", "S 0.06 -1.81 4.13", "S 1.65 2.73 0.97", "S 3.20 0.06 0.97"], "next_state_found": {"method": "HSE06", "higher_by_eV": {"HSE06": 0.1}, "net_spin_μB": 1, "structure": "One Cl lies 0.32 Å from a 3-fold site of S, with 3 Mo at 2.46 to 2.83 Å, 2 S at 3.01 to 3.13 Å and 1 N at 3.04 Å. One N lies 0.55 Å from a 3-fold site of S, with 3 Mo at 1.99 to 2.02 Å. Those two atoms are 3.04 Å apart. Its largest moments, in μB, are 0.77 on Mo, 0.11 on Mo and 0.10 on Cl."}}, {"method": "HSE06", "charge": -2, "stable_for_fermi_levels_eV": null, "net_spin_μB": 0, "structure": "One N lies 0.68 Å from a 3-fold site of S, with 3 Mo at 1.92 to 2.00 Å. One Cl lies 0.48 Å from a 3-fold site of S, with 3 Mo at 2.53 to 2.93 Å, 1 N at 2.88 Å and 6 S at 3.06 to 3.20 Å. Those two atoms are 2.88 Å apart.", "energy_eV": {"HSE06": 346.577}, "of_which_Kumagai_Oba_correction_eV": 0.579}, {"method": "HSE06", "charge": -3, "stable_for_fermi_levels_eV": null, "net_spin_μB": 1, "structure": "One Cl lies 0.58 Å from a 3-fold site of S, with 3 Mo at 2.49 to 3.13 Å and 4 S at 2.92 to 3.16 Å. One N lies 0.56 Å from a 3-fold site of S, with 3 Mo at 2.01 Å. Those two atoms are 3.53 Å apart. Its largest moments, in μB, are 0.57 on Mo, 0.33 on Mo and 0.15 on Mo.", "energy_eV": {"HSE06": 348.418}, "of_which_Kumagai_Oba_correction_eV": 1.094}], "search": {"charges_tried": [-4, -3, -2, -1, 0, 1, 2], "r2SCAN_relaxations_in_the_small_cell": 362, "r2SCAN_relaxations_in_the_main_cell": 30, "HSE06_relaxations": 9}, "host_crystal": {"lattice": "measured (Physical Review B 65, 0921051, 2002), with the atoms relaxed in r²SCAN", "primitive_cell_Å": ["3.1690 0.0000 0.0000", "-1.5845 2.7444 0.0000", "0.0000 0.0000 12.3240"], "atoms_Å": ["Mo 0.0000 1.8296 3.0810", "Mo 1.5845 0.9148 9.2430", "S 0.0000 1.8296 7.6898", "S 1.5845 0.9148 4.6342", "S 1.5845 0.9148 1.5278", "S 0.0000 1.8296 10.7962"], "static_permittivity_in_r2SCAN_xx_yy_zz": [14.9, 14.9, 6.0], "supercells": {"small": {"atoms": 72, "nearest_image_Å": 11}, "main": {"atoms": 120, "nearest_image_Å": 12.7, "matrix": [[4, 0, 0], [0, -1, -1], [3, 5, 0]], "k_point": [0.23, 0.27, 0.25]}, "large": {"atoms": 240, "nearest_image_Å": 17.6}}}, "run_times": ["search of many r²SCAN relaxations, four at a time, in the small cell, 11 runs (72 atoms): 1,046 to 2,275 s each on 16 vCPUs (AMD EPYC).", "r²SCAN relaxation, in the main cell, 37 runs: 59 to 484 s each on 8 vCPUs (AMD EPYC).", "HSE06 band edges, in the primitive cell (6 atoms): 14 s on 32 vCPUs (AMD EPYC).", "r²SCAN band edges, in the primitive cell, 2 runs (6 atoms): 10 s each on 32 vCPUs (AMD EPYC).", "HSE06 relaxation, in the main cell, 10 runs: 6 to 30 s each on one H100.", "r²SCAN relaxation, in the large cell: 50 s on 32 vCPUs (AMD EPYC).", "r²SCAN relaxation, in the large cell, 2 runs: 6 to 10 s each on one H100."]}